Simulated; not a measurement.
{"formula": "VPt", "space_group": "P4/mmm", "property": "surface energy and work function", "of": {"face": "(1 0 0)", "terminations": ["V, with Pt at 1.35 Å beneath it as cut", "Pt, with V at 1.35 Å beneath it as cut"]}, "method": {"name": "r²SCAN on a slab", "program": "dft", "known_error": "In our r²SCAN tests on four faces of Fe and Ni, work functions were 0.25 to 1.0 eV too low, and Fe's mean surface energy matched measurement; other magnets' are untested."}, "notes": ["Those differ slightly, which adds to the error of any difference between the runs, and can by itself fail a check.", "The slab was started in the crystal's magnetic order, and no other was tried at the face.", "The surface stress is rough: in our test on one face of a metal, it went from 0.8 to 1.9 N/m with the mesh and the thickness.", "The moments are sizes, for each element's outermost atoms, however deep those lie. Each is within a sphere whose radius is about 0.4 of its atom's shortest bond, so a change in that bond at the face changes the value by that alone.", "The cut breaks 38.1 V–Pt (2.72 Å), 9.5 Pt–Pt (2.71 Å) and 9.5 V–V (2.71 Å) bonds per nm², for the two new faces together.", "The slab's two sides differ, so its energy and stress are their means, and any pair of numbers is in the order of the terminations.", "The slab is bare and stoichiometric. A learned potential (PET-OMat) chose its cut and starting positions, from which r²SCAN relaxed it, with its middle held. A reconstruction may have been missed, and no other thickness was tried.", "The values leave out spin–orbit coupling.", "The remaining notes are on the crystal's structure and ground state.", "A real form can lie above another if it is made at high pressure or temperature. DFT can also misrank two forms, as r²SCAN puts rutile above anatase, and hcp Co above bcc.", "r²SCAN can give a metal moments that are too large, or that the real one lacks, and can choose the wrong order."], "caution": "The crystal's structure or ground state is in some doubt; see the notes after the results.", "structure": {"cell": {"a": 2.706, "c": 3.878}, "sites": [["V", "1a", 0, 0, 0], ["Pt", "1d", 0.5, 0.5, 0.5]], "relaxed_in": "r²SCAN", "starting_structure": "a measured one from the Crystallography Open Database", "slab": {"atoms": 16, "thickness_A": 10.8, "surface_cell": {"a": 3.88, "b": 5.41, "gamma": 90.0}}}, "values": {"mean_surface_energy_J_per_m2": 2.65, "work_function_eV": [3.72, 4.62], "mean_tensile_surface_stress_averaged_over_directions_N_per_m": 0.5, "outer_atoms_move_out_from_slab_middle_A": [{"V": -0.18}, {"Pt": -0.03}], "moment_within_spheres_of_topmost_atoms_μB": [{"V": 1.54}, {"V": 1.61}], "their_moment_within_spheres_in_the_crystal_μB": [{"V": 1.1}, {"V": 1.1}]}, "ground_state": {"method": "r²SCAN", "program": "dft", "energy_above_hull_meV_per_atom": 41, "magnetic_order": "antiferromagnetic"}, "notes_on_the_results": {"notes": ["Another cut of this face gives 2.6 J/m².", "The remaining notes are on the crystal's structure and ground state.", "The crystal lies 41 meV per atom above another structure of this formula, one from the Materials Project in space group Pmma."]}, "run_times": {"this_property": ["The learned potential PET-OMat, first guess at the structure, which DFT may not use (4 atoms): 7 s on 4 vCPUs (Intel Xeon).", "The learned potential PET-OMat, screening and relaxations of candidate slabs, 3 runs (at most 96 atoms): from 22 s (1 face) to 98 s (12 faces) on 16 vCPUs (AMD EPYC), summing to 2.4 min.", "r²SCAN relaxation in a fixed cell, 4 runs (spin-polarised, cell with vacuum): from 25 s (12 atoms, 100 k-points, 4 steps) to 68 s (32 atoms, 35 k-points, 4 steps) on 16 vCPUs (AMD EPYC), summing to 3.2 min.", "r²SCAN single point, 5 runs (spin-polarised): from 12 s (8 atoms, 1,700 k-points) to 87 s (32 atoms, 70 k-points, cell with vacuum) on 16 vCPUs (AMD EPYC), summing to 3.7 min.", "r²SCAN single point, 3 runs (4 atoms, spin-polarised): from 26 s (3,825 k-points) to 67 s (3,360 k-points) on 4 vCPUs (AMD EPYC), summing to 2.5 min.", "r²SCAN single point, 2 runs (spin-polarised, cell with vacuum): 2.5 min (16 atoms, 140 k-points) and 6.8 min (12 atoms, 225 k-points) on 16 vCPUs (AMD EPYC).", "r²SCAN relaxation in a fixed cell (16 atoms, 70 k-points, spin-polarised, cell with vacuum, 3 steps): 3.2 min on 16 vCPUs (AMD EPYC).", "Together these used 6.0 vCPU-hours.", "These runs were for 5 cuts of its faces together."]}}